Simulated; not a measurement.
{"formula": "NbNi2Pd", "space_group": "Pmmn", "property": "plasma frequency and Fermi velocity", "method": {"name": "r²SCAN", "program": "The DFT code and BoltzTraP2 26.3.1", "known_error": "In our tests on 28 metals, its plasma frequencies missed the measured ones by 13% in the median and were mostly too high, most of all in the magnets Fe and FeSn, at 1.7 and 2.6 times the measured."}, "notes": ["BoltzTraP2 interpolated the bands from 330 irreducible k-points. The sums over the Fermi surface are at 300 K, without spin–orbit coupling. The plasma frequency is Drude's, unscreened. All electrons are taken to have one mean free path λ, which isn't calculated. Correlations that make electrons heavier are left out."], "values": {"plasma_frequency_eV": 3.5, "rms_fermi_velocity_1e5_m_per_s": 3.08, "resistivity_times_mean_free_path_1e-16_ohm_m2": 13.7, "lowest_plasma_frequency_eV": 2.77, "highest_plasma_frequency_eV": 3.94, "resistivity_times_mean_free_path_along_best_axis_1e-16_ohm_m2": 10.4, "resistivity_times_mean_free_path_along_worst_axis_1e-16_ohm_m2": 23.4}, "structure": {"origin_choice": 2, "cell": {"a": 4.353, "b": 5.307, "c": 4.56}, "sites": [["Nb", "2a", 0.25, 0.25, 0.1744], ["Ni", "4e", 0.25, 0.0013, 0.6653], ["Pd", "2b", 0.25, 0.75, 0.1817]], "relaxed_in": "r²SCAN", "starting_structure": "a calculated one from the Alexandria database"}, "ground_state": {"method": "r²SCAN", "program": "dft", "energy_above_hull_meV_per_atom": 58, "magnetic_order": "none"}, "notes_on_the_results": {"notes": ["The plasma frequency is 3.94 eV along b, 3.67 along a and 2.77 along c, with a root mean square of 3.50. On their own k-mesh, these sums have 0.65 states per eV and atom at the Fermi level.", "The resistivity times λ is 10.4 × 10⁻¹⁶ Ω m² along b, 12.4 along a and 23.4 along c, with a harmonic mean of 13.7."]}, "run_times": {"this_property": ["r²SCAN single point with band energies (8 atoms, 420 k-points, bands at 128 k-points): 21 s on 4 vCPUs (AMD EPYC).", "r²SCAN single point with band energies, 2 runs (8 atoms, 420 k-points): 10 s (bands at 330 k-points) and 11 s (bands at 320 k-points) on 16 vCPUs (AMD EPYC).", "BoltzTraP2, band interpolation and Boltzmann transport, 2 runs (8 atoms, 5 bands): 4 s (128 irreducible k-points) and 4 s (330 irreducible k-points) on 4 vCPUs (AMD EPYC).", "Together these used 7.5 vCPU-minutes."]}}